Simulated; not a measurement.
{"formula": "GeSb4S7", "space_group": "P2_1/m", "property": "vacancy", "of": {"defect": "Sb vacancy", "site": ["Sb", "2e", 0.555, 0.25, 0.613], "ends_as": "S on Sb's site beside a vacancy of S", "charge": 0}, "method": {"name": "r²SCAN+rVV10 supercell, relaxed in a fixed cell", "program": "dft", "known_error": "In 25 pure metals the vacancy's energy was 0.3 eV from the measured one on average and up to 1.1 eV off, and five vacancies other than O's in compounds with a gap were 0.2 to 1.1 eV too low; no alloy or metallic compound was checked, and of magnetic compounds only two oxides, whose O vacancies were 0.3 and 0.9 eV too high."}, "notes": ["It is in a supercell of 72 atoms that repeats every 11.3 Å.", "Only the neutral defect was calculated, though in a crystal with a gap a charged one may cost less.", "An element's sites are numbered in the order in which the structure lists them.", "The values leave out spin–orbit coupling.", "The remaining notes are on the crystal's structure and ground state.", "The gap in r²SCAN+rVV10 is typically 20 to 30% too narrow, by our tests."], "caution": "Some of these results are doubtful; see the notes after them.", "values": {"formation_energy_with_its_atom_put_in_its_element_eV": 2.07, "the_same_with_no_atom_moved_eV": 3.6, "element_as": "rhombohedral Sb (space group R-3m)", "change_of_net_moment_muB": 1.0}, "structure": {"cell": {"a": 11.343, "b": 3.814, "c": 13.97, "beta": 104.97}, "sites": [["Ge", "2e", 0.1377, 0.25, 0.2924], ["Sb", "2e", 0.4245, 0.25, 0.8759], ["Sb", "2e", 0.555, 0.25, 0.613], ["Sb", "2e", 0.8378, 0.25, 0.0272], ["Sb", "2e", 0.8479, 0.25, 0.4515], ["S", "2e", 0.0099, 0.25, 0.6088], ["S", "2e", 0.026, 0.25, 0.8923], ["S", "2e", 0.261, 0.25, 0.4617], ["S", "2e", 0.3926, 0.25, 0.0434], ["S", "2e", 0.5409, 0.25, 0.3172], ["S", "2e", 0.7386, 0.25, 0.7524], ["S", "2e", 0.7467, 0.25, 0.1744]], "relaxed_in": "r²SCAN+rVV10", "starting_structure": "a guess, made by putting other elements into another crystal's structure, and relaxing or resizing it with learned potentials"}, "ground_state": {"method": "r²SCAN+rVV10", "program": "dft", "energy_above_hull_meV_per_atom": 25, "magnetic_order": "none"}, "notes_on_the_results": {"notes": ["Of the sites that DFT relaxed, the cheapest is Sb2. In the unrelaxed cell, electrons or holes crowd the bands, for which our own rough estimate has taken 0.13 eV off. Without such corrections, relaxing gains 1.65 eV.", "Relaxing moves the nearest atoms: 3 S by 0.12 to 2.03 Å inwards. That counts only the distance from the site, and the whole move is up to 2.44 Å. One S atom moves into the empty site and leaves its own, so the defect is an antisite beside a vacancy of S. The distances that shorten by 0.4 Å or more, to under 3.6 Å, are 1 S–S from 3.81 to 2.06 Å, 1 S–S from 3.61 to 2.10 Å, 1 S–S from 5.66 to 3.40 Å and 1 S–S from 4.18 to 3.53 Å.", "The crystal's gap in r²SCAN+rVV10 is 1.24 eV, and the vacancy leaves 1.0 empty states in it, about 0.9 eV above the valence band. Its filled levels lie up to about 0.1 eV above the valence band.", "A learned potential (PET-OMat) gave DFT its first guesses. It also pushed the atoms around this vacancy to look for other minima, and the lowest that it reached in that way led DFT to a higher form. 19 further starting structures for DFT, on three of the sites, had a new bond between two of the vacancy's anions, or one anion moved into the empty site. One of the second kind gave the lowest form. Such a starting structure might lower another site too. Also relaxed: Sb2 from a pushed guess, 0.05 eV higher (its largest move is S's 1.10 Å and its shortest new contact is S–S at 2.07 Å); Sb4 from a pushed guess, 0.18 eV higher (its largest move is S's 1.06 Å and its shortest new contact is S–S at 2.09 Å); Sb3 from a starting structure with an anion in the empty site, 0.22 eV higher (its largest move is S's 2.41 Å, its shortest new contact is S–S at 2.06 Å and its highest filled level lies about 0.4 eV above the valence band); Sb4 from its first guess, 0.27 eV higher; Sb4 from a starting structure with bonded anions, 0.28 eV higher; Sb3 from a pushed guess, 0.32 eV higher; Sb2 from its first guess, 0.40 eV higher; Sb1 from a pushed guess, 0.45 eV higher; Sb3 from a starting structure with bonded anions, 0.45 eV higher; Sb4 from a starting structure with an anion in the empty site, 0.46 eV higher; Sb2 from a starting structure with an anion in the empty site, 0.47 eV higher; Sb3 from a starting structure with bonded anions, 0.66 eV higher; and 8 more.", "The crystal lies above a mixture that has elemental Sb, so Sb's chemical potential in it may be above the element's, which would raise the energy by as much.", "The remaining notes are on the crystal's structure and ground state.", "Learned potentials relaxed some other structures of this formula and put them higher, and DFT didn't calculate them, so one may still be lower."]}, "run_times": {"this_property": ["The learned potential PET-OMat, relaxations of a supercell with a vacancy (71 atoms, 4 defect positions): 89 s on 16 vCPUs (AMD EPYC).", "r²SCAN+rVV10 relaxation in a fixed cell, 46 runs (4 k-points): from 30 s (71 atoms, spin-polarised, 6 steps) to 3.1 min (71 atoms, 14 steps) on 16 vCPUs, summing to 63 min.", "r²SCAN+rVV10 single point, 66 runs: from 8 s (24 atoms, 36 k-points) to 3.5 min (71 atoms, 12 k-points, spin-polarised) on 16 vCPUs, summing to 52 min.", "r²SCAN+rVV10 single point (24 atoms, 12 k-points): 22 s on 4 vCPUs (Intel Xeon).", "Together these used 31 vCPU-hours.", "Its runs, timed or not, include those on the perfect crystal, but not any shared ones behind its element's energy."]}}